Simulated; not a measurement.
{"formula": "MnScO3", "space_group": "P2_1/c", "property": "phonon spectrum", "method": {"name": "harmonic phonons by finite displacements in r²SCAN+U", "program": "The DFT code for the forces and phonopy 4.13 for the interpolation, with our own scripts for the force constants and sums", "known_error": "In our tests of r²SCAN on magnetic insulators, mostly with a U, the highest optical frequency at Γ, without any longitudinal shift, was typically 1% from the measured one and at worst 35% (17 crystals), and the entropy, which lacks the spins' part, up to 22% too low (4)."}, "notes": ["The force constants are from frozen waves at 8 distinct wavevectors, on a superlattice that is at least 10 Å across.", "The LO–TO splitting is from Born charges and ε∞ found by perturbation theory with PBEsol+U, on the crystal as relaxed in PBEsol+U, with a U of 3.9 eV on Mn, so the longitudinal modes and the highest frequency are less sure than the rest.", "The optical frequencies at Γ are without the shift of the longitudinal modes.", "The sums over the modes are given whether or not the crystal survives to each temperature, and leave out anharmonicity, thermal expansion and the spins' part.", "An instability between the calculated wavevectors could be missed, as could a weak one to a uniform strain.", "The Debye temperature is that of a Debye spectrum with the same mean frequency, and can lie far from the usual one, which rests on the sound waves.", "The dispersion's lines are in the reciprocal axes of the conventional cell, and run from Γ up to the wave that doubles the primitive cell. A point with * is interpolated, which is least sure for the lowest branches, and can make a real mode imaginary. At ζ = 0 the longitudinal modes have their shift for that direction.", "Wavevectors q are in the reciprocal axes of the conventional cell.", "The remaining notes are on the crystal's structure and ground state.", "A real form can lie above another if it is made at high pressure or temperature. DFT can also misrank two forms, as r²SCAN puts rutile above anatase, and hcp Co above bcc.", "In our tests on oxides, the gap in r²SCAN with a U missed measured ones by 0.5 eV on average, and was about as often too wide as too narrow.", "r²SCAN+U can choose the wrong magnetic order, or give one to a crystal that really has none."], "caution": "Some of these results are doubtful; see the notes after them.", "values": {"has_imaginary_modes": null, "highest_frequency_cm-1": 708, "optical_frequencies_at_gamma_cm-1": [100, 119, 132, 143, 155, 177, 183, 187, 191, 193, 207, 228, 235, 236, 253, 262, 265, 287, 292, 298, 304, 312, 316, 328, 342, 347, 360, 364, 372, 373, 373, 393, 394, 402, 404, 442, 445, 452, 461, 476, 481, 487, 513, 521, 527, 527, 540, 557, 574, 589, 592, 595, 611, 617, 620, 628, 634], "highest_longitudinal_frequency_at_gamma_cm-1": 708, "frequencies_at_zone_boundary_cm-1": {"q = (1/2, 0, 0)": [19, 115, 121, 123, 128, 135, 151, 161, 164, 169, 181, 183, 186, 218, 224, 231, 231, 251, 272, 274, 279, 280, 282, 294, 306, 307, 316, 327, 348, 357, 360, 372, 376, 382, 396, 404, 421, 425, 437, 450, 470, 472, 492, 496, 502, 504, 506, 514, 517, 527, 528, 553, 587, 604, 606, 622, 655, 658, 668, 689], "q = (1/2, 0, 1/2)": [71, 71, 113, 113, 126, 126, 153, 153, 166, 166, 188, 188, 209, 209, 224, 224, 242, 242, 267, 267, 285, 285, 300, 300, 318, 318, 327, 327, 341, 341, 364, 364, 379, 379, 389, 389, 418, 418, 448, 448, 465, 465, 486, 486, 500, 500, 512, 512, 524, 524, 546, 546, 602, 602, 616, 616, 642, 642, 691, 691], "q = (0, 0, 1/2)": [86, 86, 88, 88, 113, 113, 138, 138, 163, 163, 200, 200, 208, 208, 232, 232, 254, 254, 260, 260, 294, 294, 304, 304, 312, 312, 343, 343, 352, 352, 373, 373, 387, 387, 395, 395, 411, 411, 446, 446, 459, 459, 475, 475, 511, 511, 521, 521, 552, 552, 580, 580, 591, 591, 613, 613, 621, 621, 653, 653], "q = (0, 1/2, 0)": [86, 86, 110, 110, 129, 129, 143, 143, 166, 166, 196, 196, 220, 220, 243, 243, 246, 246, 271, 271, 284, 284, 294, 294, 307, 307, 336, 336, 352, 352, 360, 360, 388, 388, 403, 403, 414, 414, 450, 450, 464, 464, 493, 493, 501, 501, 520, 520, 530, 530, 541, 541, 600, 600, 606, 606, 643, 643, 675, 675], "q = (1/2, 1/2, 1/2)": [89, 89, 122, 122, 133, 133, 148, 148, 186, 186, 192, 192, 196, 196, 227, 227, 240, 240, 251, 251, 271, 271, 284, 284, 320, 320, 325, 325, 347, 347, 364, 364, 401, 401, 406, 406, 428, 428, 447, 447, 456, 456, 481, 481, 502, 502, 529, 529, 559, 559, 569, 569, 595, 595, 597, 597, 634, 634, 656, 656], "q = (0, 1/2, 1/2)": [100, 100, 106, 106, 116, 116, 127, 127, 188, 188, 191, 191, 225, 225, 236, 236, 266, 266, 267, 267, 289, 289, 301, 301, 308, 308, 337, 337, 341, 341, 354, 354, 396, 396, 400, 400, 420, 420, 438, 438, 479, 479, 482, 482, 501, 501, 514, 514, 531, 531, 542, 542, 597, 597, 604, 604, 661, 661, 662, 662], "q = (1/2, 1/2, 0)": [100, 100, 115, 115, 145, 145, 159, 159, 180, 180, 194, 194, 208, 208, 225, 225, 232, 232, 249, 249, 260, 260, 281, 281, 308, 308, 330, 330, 352, 352, 373, 373, 403, 403, 407, 407, 426, 426, 446, 446, 459, 459, 487, 487, 504, 504, 515, 515, 556, 556, 564, 564, 600, 600, 610, 610, 621, 621, 661, 661]}, "dispersion_cm-1": {"(ζ, 0, 0)": {"ζ = 0": [0, 0, 0, 100, 119, 132, 143, 159, 177, 183, 187, 191, 193, 207, 228, 235, 236, 253, 265, 272, 287, 292, 298, 312, 316, 328, 342, 343, 358, 360, 364, 372, 373, 382, 393, 402, 404, 410, 442, 445, 452, 462, 476, 481, 513, 521, 526, 527, 540, 551, 557, 582, 589, 592, 597, 611, 620, 628, 634, 676], "ζ = 1/4*": [60, 70, 71, 104, 106, 141, 149, 159, 161, 180, 184, 199, 205, 208, 226, 230, 239, 245, 253, 274, 277, 282, 303, 306, 310, 326, 327, 337, 339, 365, 366, 369, 379, 384, 390, 396, 407, 433, 438, 455, 457, 463, 479, 487, 499, 509, 521, 526, 527, 540, 548, 562, 588, 594, 608, 611, 631, 654, 667, 673], "ζ = 1/2": [19, 115, 121, 123, 128, 135, 151, 161, 164, 169, 181, 183, 186, 218, 224, 231, 231, 251, 272, 274, 279, 280, 282, 294, 306, 307, 316, 327, 348, 357, 360, 372, 376, 382, 396, 404, 421, 425, 437, 450, 470, 472, 492, 496, 502, 504, 506, 514, 517, 527, 528, 553, 587, 604, 606, 622, 655, 658, 668, 689]}, "(0, ζ, 0)": {"ζ = 0": [0, 0, 0, 100, 124, 132, 149, 155, 182, 183, 187, 191, 193, 207, 229, 235, 236, 254, 262, 265, 290, 292, 300, 304, 312, 328, 342, 347, 348, 360, 364, 372, 373, 376, 393, 394, 402, 404, 443, 445, 452, 461, 481, 487, 513, 518, 527, 527, 540, 546, 574, 577, 589, 595, 611, 617, 620, 628, 634, 681], "ζ = 1/4*": [47, 66, 108, 118, 122, 131, 140, 145, 161, 173, 176, 204, 213, 220, 228, 233, 243, 252, 261, 268, 280, 286, 298, 307, 315, 328, 332, 339, 343, 352, 376, 378, 379, 388, 389, 393, 400, 419, 438, 447, 467, 468, 474, 484, 511, 513, 513, 530, 534, 546, 552, 568, 579, 593, 612, 614, 637, 639, 650, 681], "ζ = 1/2": [86, 86, 110, 110, 129, 129, 143, 143, 166, 166, 196, 196, 220, 220, 243, 243, 246, 246, 271, 271, 284, 284, 294, 294, 307, 307, 336, 336, 352, 352, 360, 360, 388, 388, 403, 403, 414, 414, 450, 450, 464, 464, 493, 493, 501, 501, 520, 520, 530, 530, 541, 541, 600, 600, 606, 606, 643, 643, 675, 675]}, "(0, 0, ζ)": {"ζ = 0": [0, 0, 0, 119, 132, 134, 143, 160, 177, 187, 191, 191, 193, 207, 228, 235, 250, 253, 265, 269, 287, 292, 298, 312, 316, 324, 328, 342, 353, 364, 367, 372, 373, 373, 393, 402, 404, 419, 442, 445, 452, 476, 481, 482, 497, 513, 521, 527, 540, 557, 573, 588, 589, 592, 611, 615, 620, 628, 634, 646], "ζ = 1/4*": [44, 46, 62, 114, 118, 138, 138, 160, 162, 165, 183, 199, 204, 220, 233, 240, 248, 254, 260, 261, 291, 295, 296, 298, 320, 325, 335, 348, 351, 352, 368, 372, 381, 381, 393, 402, 404, 418, 443, 445, 453, 470, 476, 479, 504, 516, 517, 525, 545, 556, 575, 586, 590, 591, 612, 614, 620, 624, 645, 650], "ζ = 1/2": [86, 86, 88, 88, 113, 113, 138, 138, 163, 163, 200, 200, 208, 208, 232, 232, 254, 254, 260, 260, 294, 294, 304, 304, 312, 312, 343, 343, 352, 352, 373, 373, 387, 387, 395, 395, 411, 411, 446, 446, 459, 459, 475, 475, 511, 511, 521, 521, 552, 552, 580, 580, 591, 591, 613, 613, 621, 621, 653, 653]}}, "density_of_states": {"bin_width_cm-1": 40, "percent_of_modes": [0, 1, 5, 7, 7, 7, 8, 8, 7, 8, 5, 7, 8, 6, 5, 6, 4, 1]}, "mean_frequency_cm-1": 365, "mean_frequency_by_element_cm-1": {"Mn": 280, "Sc": 263, "O": 427}, "debye_temperature_of_the_mean_frequency_K": 700, "widest_gap_cm-1": 0, "zero_point_energy_meV_per_atom": 67.8, "vibrational_free_energy_meV_per_atom": {"50 K": 68, "100 K": 67, "200 K": 59, "298 K": 45, "600 K": -35, "1000 K": -197}, "vibrational_entropy_J_per_K_mol_atoms": {"50 K": 0.8, "100 K": 3.5, "200 K": 10.8, "298 K": 17.5, "600 K": 32.5, "1000 K": 44.7}, "isochoric_heat_capacity_J_per_K_mol_atoms": {"50 K": 1.9, "100 K": 6.6, "200 K": 14.7, "298 K": 19.0, "600 K": 23.2, "1000 K": 24.3}, "isochoric_specific_heat_at_298_K_J_per_g_K": 0.642, "mean_on_site_force_constant_N_per_m": {"Mn": 330, "Sc": 222, "O": 194}, "rms_displacement_along_one_axis_at_298_K_Å": null, "rms_displacement_along_one_axis_at_0_K_Å": null, "rms_displacement_by_axis_at_298_K_Å": null}, "structure": {"cell": {"a": 5.058, "b": 5.372, "c": 8.958, "beta": 120.02}, "sites": [["Mn", "2a", 0, 0, 0], ["Mn", "2d", 0.5, 0, 0.5], ["Sc", "4e", 0.205, 0.0726, 0.73], ["O", "4e", 0.1299, 0.1879, 0.4485], ["O", "4e", 0.197, 0.6804, 0.4016], ["O", "4e", 0.4239, 0.0758, 0.2732]], "relaxed_in": "r²SCAN+U (U = 1.7 eV on Mn)", "starting_structure": "a calculated one from the Materials Project"}, "ground_state": {"method": "r²SCAN+U", "program": "dft", "energy_above_hull_meV_per_atom": 51, "magnetic_order": "ferromagnetic", "kind_of_order_is_decided_in_this_method": false}, "notes_on_the_results": {"notes": ["The zone's boundary is listed only where a wave doubles the cell. The softest mode there has 47% of its kinetic energy on O, 34% on Sc and 19% on Mn. O moves furthest.", "The spectrum has no gap wider than 6 cm⁻¹.", "A mode at Γ or on the zone's boundary is too soft, beside the calculation's noise, to be sure of its frequency or that it's real, so the displacements are unsettled and may be far off, and the sums at 50 to 200 K are less sure than the rest.", "The forces are those of its calculated ferromagnetic order at 0 K.", "The remaining notes are on the crystal's structure and ground state.", "The crystal lies 51 meV per atom above another structure of this formula, one from the Materials Project in space group P6_3cm.", "The magnetic order is undecided, since the lowest states are too close to rank with confidence.", "The gap depends on the order: in r²SCAN+U and on the same k-points, another state, with opposed spins and no net moment, has a gap that is 0.35 eV wider."]}, "run_times": {"this_property": ["r²SCAN+U single point, 145 runs (spin-polarised): from 18 s (20 atoms, 128 k-points) to 2.6 min (40 atoms, 64 k-points) on 16 vCPUs, summing to 3.1 h.", "PBEsol+U single point, 4 runs (20 atoms, spin-polarised): from 12 s (24 k-points, light settings) to 23 s (48 k-points) on 4 vCPUs (AMD EPYC), summing to 71 s.", "PBEsol+U single point (20 atoms, 200 k-points, spin-polarised): 19 s on 16 vCPUs (AMD EPYC).", "PBEsol+U search for the lowest filling of the orbitals, 2 runs (20 atoms, 12 k-points, spin-polarised, light settings): 8 to 15 s each on 4 vCPUs (AMD EPYC).", "PBEsol+U relaxation (20 atoms, 48 k-points, spin-polarised, 6 steps): 38 s on 16 vCPUs (AMD EPYC).", "PBEsol+U single point with band energies, 3 runs (20 atoms, 200 k-points, spin-polarised): from 15 s (bands at 15 k-points) to 28 s (bands at 203 k-points) on 16 vCPUs (AMD EPYC), summing to 59 s.", "PBEsol+U DFPT permittivity and Born charges with their ground state (20 atoms, 120 k-points, 480-point k-mesh for the field's response in a reduced basis, spin-polarised): 8.2 min on 16 vCPUs (AMD EPYC).", "phonopy, phonon spectrum and thermal properties from given force constants (20 atoms): 6 s on 4 vCPUs (AMD EPYC).", "phonopy, phonon density of states from given force constants (20 atoms): 3 s on 4 vCPUs (AMD EPYC).", "phonopy, phonon dispersion from given force constants (20 atoms): 2 s on 4 vCPUs (AMD EPYC).", "Together these used 52 vCPU-hours."]}}